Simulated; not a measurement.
{"formula": "HfZrTiNiPd3As4", "space_group": "Pm", "property": "Bader charges", "method": {"name": "r²SCAN, with Bader's analysis of the density", "program": "our DFT code", "known_error": "In our tests on over 100 crystals, our DFT code's and VASP's mean charges of an element differed by 0.01 e in the median, and by about 0.3 e at most, in perchlorates, where our DFT code's match a calculation with all the electrons."}, "notes": ["Sites are numbered by element in the order of the structure's list, and are given only where an element's atoms differ by 0.05 e or more.", "A Bader charge is not an oxidation state: in a salt it's usually smaller, and in an alloy it also counts how the atoms share the space.", "Our own script averages the atoms' charges, and gives any maximum of the density on a bond between two like atoms of a non-metal or metalloid to those atoms.", "Electrons between the atoms, as in an electride, count as an atom's unless the density has a maximum there.", "The values leave out spin–orbit coupling."], "structure": {"cell": {"a": 6.451, "b": 3.821, "c": 7.612, "beta": 91.79}, "sites": [["Hf", "1a", 0, 0, 0], ["Zr", "1b", 0.0793, 0.5, 0.3772], ["Ti", "1a", 0.5052, 0, 0.8795], ["Ni", "1b", 0.6925, 0.5, 0.1271], ["Pd", "1a", 0.3997, 0, 0.2604], ["Pd", "1a", 0.8976, 0, 0.624], ["Pd", "1b", 0.1775, 0.5, 0.7506], ["As", "1a", 0.3281, 0, 0.5777], ["As", "1a", 0.7864, 0, 0.301], ["As", "1b", 0.3059, 0.5, 0.0621], ["As", "1b", 0.7626, 0.5, 0.8187]], "relaxed_in": "r²SCAN", "starting_structure": "a calculated one from the Open Quantum Materials Database"}, "values": {"mean_charges_e": {"Hf": 1.68, "Zr": 1.72, "Ti": 1.45, "Ni": -0.16, "Pd": -0.44, "As": -0.84}, "charges_of_unlike_sites_e": {"Pd1": -0.43, "Pd2": -0.37, "Pd3": -0.53, "As1": -0.53, "As2": -0.88, "As3": -1.02, "As4": -0.93}, "mean_basin_volumes_Å3": {"Hf": 13.6, "Zr": 13.8, "Ti": 10.5, "Ni": 13.3, "Pd": 18.1, "As": 20.5}}, "ground_state": {"method": "r²SCAN", "program": "our DFT code", "energy_above_hull_meV_per_atom": 19, "magnetic_order": "none"}, "run_times": {"this_property": ["Our DFT code, r²SCAN single point with Bader charges (11 atoms, 480 k-points): 44 s on 16 vCPUs (Intel Xeon)."]}}